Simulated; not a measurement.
{"formula": "SrEu(CN2)Cl2", "space_group": "Cm", "property": "relaxed structure and formation energy", "method": {"name": "r²SCAN", "program": "dft", "known_error": "On compounds other than oxides and halides in our tests, it missed measured formation enthalpies by 0.06 eV per atom and volumes by 1.6% on average. Its competing phases and elements may have used any of our builds. Put on one zero, their energies agreed within 0.13 meV per atom in nine of ten, but about one magnetic run in fifty ended in another state."}, "notes": ["A learned potential took the relaxation's first steps, and DFT finished it. No distortion of lower symmetry was looked for, except any that an order of spins or orbitals brings, so the crystal may be unstable against one.", "The hull is built from a list of measured and predicted phases of these elements, in the same method. Most of those were relaxed by a learned potential and then loosely by DFT, which in a few left the potential's cell as it was.", "A label such as N1 counts that element's sites, in the structure's order.", "Our list of phases has no other structure of this formula, so none was compared.", "r²SCAN can make the volume of a compound of divalent Eu 5% too small.", "r²SCAN can choose the wrong magnetic order, or give one to a crystal that really has none."], "caution": "Some of these results are doubtful; see the notes after them.", "values": {"formation_energy_eV_per_atom": -1.788, "energy_above_hull_meV_per_atom": 1, "cohesive_energy_eV_per_atom": 5.18, "band_gap_eV": 1.3, "gap_is_direct": false, "least_direct_gap_eV": 1.37, "density_g_per_cm3": 3.98, "volume_Å3_per_atom": 20.87, "magnetic_order": "ferromagnetic", "kind_of_order_is_decided_in_this_method": false, "net_moment_μB_per_formula_unit": 7.0, "dimensions_of_bonding": 3, "is_polar": true, "nearest_neighbours_Å": {"C–N": 1.23, "Eu–N": 2.58, "Sr–N": 2.6, "Eu–Cl": 2.99}, "neighbours": {"Sr": "3 N (2 at 2.60 and 1 at 2.64 Å) and 4 Cl (2 at 3.00, 1 at 3.01 and 1 at 3.02 Å)", "Eu": "3 N (2 at 2.58 and 1 at 2.61 Å) and 4 Cl (1 at 2.99 and 3 at 3.00 Å)", "C": "2 N at 1.23 Å (180° apart)", "N1": "1 C at 1.23 Å, 2 Sr at 2.60 Å and 1 Eu at 2.61 Å", "N2": "1 C at 1.23 Å, 2 Eu at 2.58 Å and 1 Sr at 2.64 Å", "Cl1": "3 Eu (1 at 2.99 and 2 at 3.00 Å) and 1 Sr at 3.02 Å", "Cl2": "1 Eu at 3.00 Å and 3 Sr (2 at 3.00 and 1 at 3.01 Å)"}, "shortest_distances_of_other_pairs_Å": {"Eu–C": 3.27, "Sr–C": 3.28, "Sr–Eu": 4.0}, "lowest_mixture_of_other_formulas": [{"formula": "Eu2(CN2)Cl2", "space_group": "C2/m", "share_of_atoms": 0.5, "formation_energy_eV_per_atom": -1.756, "structure_is_from": "the Materials Project"}, {"formula": "Sr2(CN2)Cl2", "space_group": "C2/m", "share_of_atoms": 0.5, "formation_energy_eV_per_atom": -1.822, "structure_is_from": "the Materials Project"}], "energy_above_that_mixture_meV_per_atom": 1}, "structure": {"cell": {"a": 9.637, "b": 4.23, "c": 7.238, "beta": 98.13}, "sites": [["Sr", "2a", 0, 0, 0], ["Eu", "2a", 0.3635, 0, 0.5414], ["C", "2a", 0.6816, 0, 0.768], ["N", "2a", 0.5662, 0, 0.8216], ["N", "2a", 0.7971, 0, 0.7143], ["Cl", "2a", 0.0532, 0, 0.422], ["Cl", "2a", 0.3118, 0, 0.1233]], "relaxed_in": "r²SCAN", "before_relaxation": {"source": "a calculated one from the Open Quantum Materials Database", "space_group": "Cm", "cell": {"a": 9.588, "b": 4.148, "c": 7.167, "beta": 98.5}, "sites": [["Sr", "2a", 0, 0, 0], ["Eu", "2a", 0.3674, 0, 0.5375], ["C", "2a", 0.6828, 0, 0.7605], ["N", "2a", 0.5663, 0, 0.8155], ["N", "2a", 0.7992, 0, 0.7052], ["Cl", "2a", 0.0566, 0, 0.4209], ["Cl", "2a", 0.3101, 0, 0.1245]]}}, "notes_on_the_results": {"notes": ["Through its 3 N and 4 Cl, Sr shares edges with 2 Sr and 5 Eu, and corners with 4 Sr. Through its 3 N and 4 Cl, Eu shares edges with 5 Sr and 2 Eu, and corners with 4 Eu. That count leaves out C.", "The formation energy is relative to fcc Sr (ferromagnetic in r²SCAN, unlike the real metal; the moments lower that metal by about 8 meV per Sr atom), distorted bcc Eu (antiferromagnetic in r²SCAN), graphite, N₂ molecules and Cl₂ molecules.", "The magnetic order is undecided, since the lowest states are too close to rank with confidence.", "The gap depends on the order: in r²SCAN and on the same k-points, another state, with opposed spins and no net moment, has a gap that is 0.08 eV wider.", "The band gap is indirect, from the zone-boundary point k = (1, 0, 0) to Γ. Both edges of the gap belong to the majority spin. The least direct gap within one spin lies at Γ. r²SCAN puts europium's filled 4f states too high, so the real gap may be much wider than r²SCAN's. Here k is in the reciprocal axes of the conventional cell."]}, "run_times": {"relaxation_and_ground_state": ["The learned potential PET-OMat, first guess at the structure, which DFT may not use (7 atoms): 8 s on 4 vCPUs (AMD EPYC).", "r²SCAN single point, 12 runs (spin-polarised): from 19 s (7 atoms, 50 k-points, light settings) to 1.9 min (7 atoms, 288 k-points) on 4 vCPUs (Intel Xeon), summing to 7.7 min.", "r²SCAN single point, 2 runs (spin-polarised): 19 s (14 atoms, 144 k-points) and 61 s (28 atoms, 72 k-points) on 16 vCPUs (Intel Xeon).", "r²SCAN relaxation (7 atoms, 72 k-points, spin-polarised, 6 steps): 11 s on 16 vCPUs (Intel Xeon).", "r²SCAN single point with band energies, 2 runs (7 atoms, 288 k-points, spin-polarised): 14 s (bands at 10 k-points) and 89 s (bands at 141 k-points) on 16 vCPUs.", "Together these used 83 vCPU-minutes."]}}